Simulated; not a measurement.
{"formula": "C12H14O4S3", "space_group": "P-1", "property": "orbital make-up of the electronic states", "method": {"name": "r²SCAN+rVV10, with Löwdin's projections of the states", "program": "our DFT code", "known_error": "In our tests on 61 crystals, our DFT code and VASP agreed within 0.05 eV on a centre and 1 point on a share nine times in ten, but another choice of orbitals often changes a share by 10 to 60% of itself, and typically moves a centre by 0.1 eV, or by 0.3 for an early metal's d and 0.7 for a metal's p."}, "notes": ["Our DFT code projects the states on free atoms' orbitals, made orthogonal by Löwdin's method, and our own script averages over energy, so counts and shares are approximate.", "A shell's centre is the mean energy of the middle 80% of its filled states, over all its element's atoms, and its marks are the means around their 10% and 90% points. Its count includes its share of the bonds, so a formally empty shell has one too.", "Energies are from the valence-band top, and states are counted down to −12 eV. A shell may have gaps between its marks, so its centre is a mean and needn't be a level. Weight in a distant band can pull a mark far out, and the centre too.", "The shares of the highest filled and the lowest empty state are means over any states that are degenerate with them. Those within 0.3 eV can differ, since a flatter band nearby can outweigh that state.", "The rest of the states lies in shells that aren't named, such as most elements' outer s, or in no orbital, as between the atoms.", "The remaining notes are on the crystal's structure and ground state.", "In a crystal of molecules, the gap in r²SCAN+rVV10 was typically 35 to 45% narrower than by G₀W₀ in our tests."], "caution": "Some of these results are doubtful; see the notes after them.", "values": {"filled_shells": {"C 2p": {"electrons_per_atom": 3.0, "centre_eV": -4.69, "lower_mark_eV": -8.9, "upper_mark_eV": -1.3}, "H 1s": {"electrons_per_atom": 0.7, "centre_eV": -5.27, "lower_mark_eV": -10.1, "upper_mark_eV": -2.9}, "O 2p": {"electrons_per_atom": 4.8, "centre_eV": -3.44, "lower_mark_eV": -7.0, "upper_mark_eV": -1.7}, "S 3p": {"electrons_per_atom": 2.4, "centre_eV": -5.36, "lower_mark_eV": -9.7, "upper_mark_eV": -1.4}}, "shares_within_0.3_eV_of_the_valence_band_top_percent": {"C 2p": 77, "S 3p": 21, "O 2p": 2, "the rest": 1}, "shares_within_0.3_eV_of_the_conduction_band_bottom_percent": {"C 2p": 70, "S 3p": 16, "O 2p": 4, "H 1s": 1, "the rest": 8}, "shares_of_the_highest_filled_state_percent": {"C 2p": 84, "S 3p": 14, "O 2p": 1, "the rest": 1}, "shares_of_the_lowest_empty_state_percent": {"C 2p": 70, "S 3p": 16, "O 2p": 4, "H 1s": 1, "the rest": 8}}, "structure": {"cell": {"a": 7.171, "b": 8.544, "c": 11.456, "alpha": 83.34, "beta": 90.24, "gamma": 68.6}, "sites": [["C", "2i", 0.0379, 0.0314, 0.1547], ["C", "2i", 0.1648, 0.0228, 0.2631], ["C", "2i", 0.177, 0.293, 0.7253], ["C", "2i", 0.2112, 0.5493, 0.598], ["C", "2i", 0.2021, 0.1285, 0.7126], ["C", "2i", 0.2157, 0.3829, 0.6202], ["C", "2i", 0.2505, 0.6078, 0.4871], ["C", "2i", 0.266, 0.2794, 0.5281], ["C", "2i", 0.2944, 0.5052, 0.3963], ["C", "2i", 0.3047, 0.3395, 0.416], ["C", "2i", 0.3149, 0.3312, 0.9482], ["C", "2i", 0.4786, 0.3783, 0.8883], ["H", "2i", 0.0112, 0.1476, 0.0944], ["H", "2i", 0.0922, 0.1291, 0.3122], ["H", "2i", 0.1016, 0.9226, 0.1068], ["H", "2i", 0.1962, 0.9042, 0.3207], ["H", "2i", 0.1803, 0.6294, 0.6673], ["H", "2i", 0.2504, 0.7354, 0.4718], ["H", "2i", 0.2594, 0.4002, 0.0234], ["H", "2i", 0.3076, 0.0291, 0.2349], ["H", "2i", 0.3236, 0.5542, 0.3097], ["H", "2i", 0.3421, 0.2599, 0.3462], ["H", "2i", 0.3611, 0.1957, 0.9763], ["H", "2i", 0.426, 0.5123, 0.8532], ["H", "2i", 0.3967, 0.6492, 0.0482], ["H", "2i", 0.536, 0.3023, 0.8168], ["O", "2i", 0.0147, 0.5693, 0.8234], ["O", "2i", 0.0375, 0.6892, 0.0896], ["O", "2i", 0.3041, 0.8079, 0.7546], ["O", "2i", 0.3079, 0.9639, 0.9241], ["S", "2i", 0.0951, 0.3878, 0.8559], ["S", "2i", 0.2105, 0.9535, 0.8163], ["S", "2i", 0.2698, 0.0781, 0.5732]], "relaxed_in": "r²SCAN+rVV10", "starting_structure": "a measured one from the Crystallography Open Database"}, "ground_state": {"method": "r²SCAN+rVV10", "program": "our DFT code", "energy_above_hull_meV_per_atom": 204, "magnetic_order": "none"}, "notes_on_the_results": {"notes": ["What a shell has below the lowest energy that is counted, as in the 2s bands of N, O and F, is left out, so its count can be short. That limit may run through a band here, so the marks and centres of H 1s may depend on it.", "The remaining notes are on the crystal's structure and ground state.", "Its volume ends 7% smaller than in the measured structure from which it began. The calculation leaves out thermal and zero-point expansion."]}, "run_times": {"this_property": ["Our DFT code, r²SCAN+rVV10 single point with density of states (66 atoms, 48 k-points, 315-point k-mesh for the density of states): 1.7 min on 16 vCPUs (AMD EPYC)."]}}